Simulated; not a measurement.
{"series": "Ir(cyclo[CCHCHCHCH])(C2H4)2*, on the clean faces of conductors", "what_changes": "the face", "about": "These values are gathered from the members' own records, and the series may have further members that aren't given here. A pair of members is compared in the methods that have both. The methods disagree on it if two put it in opposite orders, each by more than any stated margin, and it's otherwise too close to tell if one is within that margin. Signs are counted likewise. A percentage is null where the mean size is within the margin. Agreement between methods doesn't show that they're right.", "quantities": [{"quantity": "the energy of Ir(solid) + 9 CH4(g) → Ir(cyclo[CCHCHCHCH])(C2H4)2* + 12 H2(g), in eV", "methods_and_checks": ["Plane-wave PAW DFT. rev-vdW-DF2 made the structures and vibrations, from starts that learned potentials proposed, and r²SCAN+rVV10, optB88-vdW and RPBE are single points on those structures. optB88-vdW is close kin to rev-vdW-DF2, so their agreement shows little, and RPBE has no dispersion, so it binds large fragments too weakly. A star marks what is adsorbed. Each fragment is alone in its cell on a clean face, where a film that grows is crowded and rough. Energies are electronic, with no zero-point energy unless they say so. Against 9 binding energies of H, O and small molecules on Ru, Rh and Ir, derived from measurements, the mean absolute error was 0.33 eV (29% of the mean size) in rev-vdW-DF2, 0.49 (43%) in r²SCAN+rVV10, 0.33 (29%) in optB88-vdW and 0.29 (25%) in RPBE. In rev-vdW-DF2, all of them were too strong. RPBE's error is mostly that of NH₃ and two alkanes, which it binds too weakly or not at all. In rev-vdW-DF2, 7 differences between them of over 0.2 eV (0.61 on average) were 25% off, and 100% had the right sign. So rev-vdW-DF2 missed our pass mark (0.2 eV and 25%, with differences under 50% off and 85% right in sign). Trends between faces are barely tested. No measured case had a halogen, a precursor or a large ligand, or was on Mo or a compound. In all 26 whole reactions that were checked against tabulated enthalpies (of metal halides, carbonyls and RuO₄), all four methods put the way from the gaseous precursor to the film too far uphill, by a mean 1.6 to 1.9 eV a molecule (47% to 57% of the mean size). Their spread doesn't show this error, and how it's shared among the steps is unknown."], "members": [{"member": "Ir(100)", "note": "It has a ring that lies on the slab, and holds its Ir by only one carbon, so it's well on the way to splitting.", "rev-vdW-DF2": 6.35, "r²SCAN+rVV10": 6.91, "optB88-vdW": 6.49, "RPBE": 9.73}, {"member": "Ir(111)", "note": "It has a ring that lies on the slab, and holds its Ir by only one carbon, so it's well on the way to splitting.", "rev-vdW-DF2": 7.52, "r²SCAN+rVV10": 8.16, "optB88-vdW": 7.58, "RPBE": 10.78}, {"member": "Ir(211)", "note": "It has a ring that lies on the slab, and holds its Ir by only one carbon, so it's well on the way to splitting.", "rev-vdW-DF2": 5.91, "r²SCAN+rVV10": 6.38, "optB88-vdW": 6.1, "RPBE": 9.31}, {"member": "IrAl(110)", "note": "It has a ring that lies on the slab, and holds its Ir by only one carbon, so it's well on the way to splitting.", "rev-vdW-DF2": 8.74, "r²SCAN+rVV10": 9.49, "optB88-vdW": 8.86, "RPBE": 11.77}, {"member": "IrSi(011)", "note": "It has a ring that lies on the slab, and holds its Ir by only one carbon, so it's well on the way to splitting.", "rev-vdW-DF2": 8.56, "r²SCAN+rVV10": 9.29, "optB88-vdW": 8.55, "RPBE": 11.34}], "agreement": {"margin": 0.05, "all methods but RPBE": {"on_each_member's_sign": {"agree": 5, "disagree": 0}, "on_each_pair's_order": {"agree": 10, "disagree": 0}}, "all methods": {"on_each_member's_sign": {"agree": 5, "disagree": 0}, "on_each_pair's_order": {"agree": 10, "disagree": 0}}, "r²SCAN+rVV10 against rev-vdW-DF2": {"on_each_member's_sign": {"agree": 5, "disagree": 0}, "on_each_pair's_order": {"agree": 10, "disagree": 0}, "mean_difference": 0.63, "mean_absolute_difference_as_percent_of_the_mean_size": 8.5, "mean_absolute_difference_in_changes_between_members_as_percent_of_their_mean_size": 9.3}, "optB88-vdW against rev-vdW-DF2": {"on_each_member's_sign": {"agree": 5, "disagree": 0}, "on_each_pair's_order": {"agree": 10, "disagree": 0}, "mean_difference": 0.1, "mean_absolute_difference_as_percent_of_the_mean_size": 1.4, "mean_absolute_difference_in_changes_between_members_as_percent_of_their_mean_size": 6.1}, "RPBE against rev-vdW-DF2": {"on_each_member's_sign": {"agree": 5, "disagree": 0}, "on_each_pair's_order": {"agree": 10, "disagree": 0}, "mean_difference": 3.17, "mean_absolute_difference_as_percent_of_the_mean_size": 42.7, "mean_absolute_difference_in_changes_between_members_as_percent_of_their_mean_size": 20.2}}}]}